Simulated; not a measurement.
{"formula": "Rb2KVS4", "space_group": "Pmmn", "property": "orbital make-up of the electronic states", "method": {"name": "r²SCAN+rVV10, with Löwdin's projections of the states", "program": "our DFT code", "known_error": "In our tests on 61 crystals, our DFT code and VASP agreed within 0.05 eV on a centre and 1 point on a share nine times in ten, but another choice of orbitals often changes a share by 10 to 60% of itself, and typically moves a centre by 0.1 eV, or by 0.3 for an early metal's d and 0.7 for a metal's p."}, "notes": ["Our DFT code projects the states on free atoms' orbitals, made orthogonal by Löwdin's method, and our own script averages over energy, so counts and shares are approximate.", "A shell's centre is the mean energy of the middle 80% of its filled states, over all its element's atoms, and its marks are the means around their 10% and 90% points. Its count includes its share of the bonds, so a formally empty shell has one too.", "Energies are from the valence-band top, and states are counted down to −17 eV. A shell may have gaps between its marks, so its centre is a mean and needn't be a level. Weight in a distant band can pull a mark far out, and the centre too.", "The shares of the highest filled and the lowest empty state are means over any states that are degenerate with them. Those within 0.3 eV can differ, since a flatter band nearby can outweigh that state.", "The rest of the states lies in shells that aren't named, such as most elements' outer s, or in no orbital, as between the atoms. Most metals' empty p shells aren't projected on, so their neighbours' counts and shares take in part of that weight.", "These states are calculated without spin–orbit coupling, which would split Rb 4p.", "The remaining notes are on the crystal's structure and ground state.", "The gap in r²SCAN+rVV10 is typically 20 to 30% too narrow, by our tests."], "values": {"filled_shells": {"Rb 4p": {"electrons_per_atom": 6.0, "centre_eV": -10.21, "lower_mark_eV": -10.5, "upper_mark_eV": -10.0}, "K 3p": {"electrons_per_atom": 6.0, "centre_eV": -13.92, "lower_mark_eV": -14.0, "upper_mark_eV": -13.9}, "V 3d": {"electrons_per_atom": 3.7, "centre_eV": -2.41, "lower_mark_eV": null, "upper_mark_eV": -2.0}, "S 3p": {"electrons_per_atom": 4.9, "centre_eV": -1.8, "lower_mark_eV": -2.9, "upper_mark_eV": -0.5}}, "shares_within_0.3_eV_of_the_valence_band_top_percent": {"S 3p": 95, "V 3d": 3, "the rest": 2}, "shares_within_0.3_eV_of_the_conduction_band_bottom_percent": {"V 3d": 67, "S 3p": 24, "the rest": 9}, "shares_of_the_highest_filled_state_percent": {"S 3p": 97, "V 3d": 2, "the rest": 1}, "shares_of_the_lowest_empty_state_percent": {"V 3d": 71, "S 3p": 17, "the rest": 13}}, "structure": {"origin_choice": 2, "cell": {"a": 6.718, "b": 10.203, "c": 6.993}, "sites": [["Rb", "4e", 0.25, 0.0032, 0.1886], ["K", "2a", 0.25, 0.25, 0.6169], ["V", "2b", 0.25, 0.75, 0.8126], ["S", "4e", 0.25, 0.5727, 0.6455], ["S", "4f", 0.4971, 0.25, 0.0017]], "relaxed_in": "r²SCAN+rVV10", "starting_structure": "a calculated one from the Alexandria database"}, "ground_state": {"method": "r²SCAN+rVV10", "program": "our DFT code", "energy_above_hull_meV_per_atom": 56, "magnetic_order": "none"}, "notes_on_the_results": {"notes": ["Part of V 3d lies far down, among the s bands, which pull its lower mark down to −5.3 eV, so that isn't given as a value.", "The highest energy at which Rb 4p holds most of the states is −9.88 eV, and the next band begins 6.50 eV above that. The highest energy at which K 3p holds most of the states is −13.88 eV, and the next band begins 1.50 eV above that."]}, "run_times": {"this_property": ["Our DFT code, r²SCAN+rVV10 single point with density of states (16 atoms, 48 k-points, 432-point k-mesh for the density of states): 21 s on 16 vCPUs (AMD EPYC)."]}}